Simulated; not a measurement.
{"material": "amorphous SiO₂/largely crystalline HfO₂ with an oxide layer of 75% B and 25% Ga", "family": "dipole layers between amorphous silica and largely crystalline hafnia", "design": {"dopant": "B", "codopant": "Ga", "share": 25}, "added_cations_1e14_per_cm2": {"B": 5.44, "Ga": 1.81}, "method": "Learned potentials made this structure. NEP89 quenched the two films, and PET-MAD relaxed them, and then, with every mass set to 25 u, melted the middle of the stack at 5000 K, held it at 3200 K for 4.5 ps, cooled it to 1400 K in 9 ps and then to 100 K, and relaxed it. r²SCAN at 500 eV (PAW, Γ point, dipole correction) then relaxed it for up to 12 steps, towards 0.12 eV/Å. Atoms tagged 0 stayed where the potentials put them, and those tagged 2 moved as one body. The undoped stacks' and crystalline oxides' values were calculated beforehand in the DFT code, with the same PAW files. A threshold shift is the vacuum step of a blank, which is the same stack with a layer of HfO₂, less this stack's.", "check_against_measurements": "This method missed its check: for six elements, differences between mean shifts were 0.32 V off, where 0.25 was allowed and predicting no change gives 0.44. That supports a large change's direction, and not its size. The other quantities are unchecked. No measured shift was compared for B. No measured shift was compared for Ga.", "limits": "There is no silicon channel, gate metal or fixed charge, and the layer was put at the interface by hand. The potentials have no explicit long-range electrostatics. PET-MAD's energies favour large dipoles more than r²SCAN's do, so it probably exaggerates differences between layers. The slab's free faces can set its gap. The melt's height is fixed by an assumed volume for each oxide, which the added thickness mostly repeats.", "note": "This is one small glass. Its step scatters from glass to glass by 0.6 to 1.2 V, depending on the layer, so only the mean of many is a prediction. A state's shares are as the DFT code divides it among the atoms, and another division would give other shares.", "zero_of_the_shifts": "The blank only adds HfO₂ to HfO₂, which should shift nothing, yet its vacuum step lies 0.26 ± 0.05 V from that of the stack with no layer, for an unknown cause. So the zero of these shifts is unsure by about that much, and those from the blank were mostly more negative than the measured ones.", "threshold_shift_of_all_cells_V": {"mean": 0.026, "standard_error": 0.08, "cells": 128, "mean_from_the_stack_with_no_layer": 0.29}, "r2SCAN": {"vacuum_step_hafnia_less_silica_eV": -2.655, "slab_gap_eV": 3.892, "highest_filled_state_shares": {"Si": 0.02, "O": 0.94, "Hf": 0.0, "B": 0.02, "Ga": 0.02}, "lowest_empty_state_shares": {"Si": 0.0, "O": 0.4, "Hf": 0.6, "B": 0.0, "Ga": 0.0}, "threshold_shift_V": 0.723, "largest_force_left_eV_per_angstrom": 0.104, "dopants": {"B": {"effective_coordination_number": 3.1, "oxygen_bond_angstrom": 1.39, "share_of_its_oxygens_on_Si": 0.26, "share_of_its_oxygens_on_Hf": 0.58}, "Ga": {"effective_coordination_number": 3.89, "oxygen_bond_angstrom": 1.848, "share_of_its_oxygens_on_Si": 0.12, "share_of_its_oxygens_on_Hf": 0.5}}, "Si_O_Si_bridges": 45, "oxygens_on_one_Si": 6, "O_O_bonds": 0}, "structure_from_the_learned_potentials": {"cell_angstrom": [10.5, 10.5, 29.0], "elements": "Si O O O O Si Si O O O Si O Si O O Si Si O Si Si O O O O O O O Si O O Si O O O O O O O Si O Si Si O O Si O Si O O O O Si O O O O Si O O O Si O O Si O O Si O O Si Si Si O Hf Hf O O O O O O O O Hf O Hf O O O O O Hf O Hf O Hf O O O O O Hf Hf O O Hf Hf O O O O O Hf Hf O O O O Hf Hf O O O O Hf Hf O O O O Hf Hf O O Hf Hf O Hf Hf O O O Hf O O B O B Ga O B B B B O O O O O O Ga O O O", "tags": "00000101101101110010101010110010110000110110010101101101111000011010010022122212111111222121212112212111221211122211112212211211122222211221221111111111111111111111", "positions_angstrom": [[2.89, 8.423, 5.941], [7.888, 6.806, 6.29], [8.286, 2.009, 7.268], [9.665, 8.575, 5.793], [4.387, 8.602, 5.366], [8.876, 0.8, 12.693], [6.776, 9.222, 8.823], [4.179, 3.148, 10.04], [0.683, 4.464, 12.688], [8.072, 8.752, 7.959], [10.354, 8.696, 13.224], [0.291, 5.853, 10.43], [1.938, 3.24, 7.008], [7.227, 0.144, 9.42], [6.895, 6.662, 12.721], [9.449, 5.098, 9.925], [1.843, 8.073, 8.482], [3.144, 2.26, 6.529], [8.428, 6.284, 12.451], [1.388, 6.0, 6.483], [6.441, 2.224, 10.668], [4.971, 0.527, 5.776], [1.181, 9.132, 12.358], [1.742, 9.541, 5.584], [9.754, 3.509, 9.926], [8.966, 5.626, 8.478], [8.361, 5.499, 11.041], [10.359, 4.658, 14.062], [0.643, 9.047, 7.941], [0.4, 2.81, 6.704], [10.487, 2.08, 10.214], [2.182, 4.626, 6.245], [3.81, 8.388, 11.685], [8.853, 0.788, 19.541], [7.006, 9.18, 5.531], [5.868, 2.868, 6.22], [1.496, 6.551, 8.015], [10.315, 5.756, 6.186], [2.238, 8.167, 11.615], [6.148, 8.37, 10.112], [8.16, 8.385, 6.365], [6.648, 0.652, 10.844], [7.643, 0.09, 11.945], [10.125, 0.452, 6.314], [8.85, 5.644, 6.854], [1.569, 2.216, 10.645], [0.329, 9.528, 6.403], [1.942, 8.209, 10.039], [4.987, 1.571, 8.28], [8.213, 1.924, 13.628], [1.924, 6.736, 12.311], [9.874, 1.693, 7.285], [9.811, 1.39, 11.501], [5.195, 0.008, 11.157], [2.157, 7.042, 5.506], [5.956, 8.76, 12.931], [5.302, 8.915, 11.455], [2.556, 4.688, 10.902], [9.385, 7.63, 12.425], [5.635, 9.435, 7.696], [4.702, 1.822, 6.687], [6.578, 3.609, 8.582], [3.113, 8.473, 7.558], [1.336, 5.434, 11.586], [1.781, 6.101, 20.139], [1.97, 3.516, 8.593], [2.596, 3.332, 10.057], [10.328, 1.296, 8.77], [8.047, 4.34, 6.39], [5.543, 2.652, 9.386], [7.188, 3.207, 7.112], [5.518, 9.542, 6.083], [3.501, 2.146, 21.806], [0.0, 0.676, 23.2], [3.285, 5.566, 16.339], [6.996, 2.145, 21.811], [5.246, 4.633, 23.576], [5.251, 7.074, 23.627], [4.525, 4.39, 17.749], [5.252, 9.882, 23.572], [8.684, 3.562, 20.062], [7.002, 7.748, 14.832], [9.95, 9.244, 17.761], [3.511, 0.102, 19.458], [0.775, 1.832, 16.418], [0.102, 4.977, 19.576], [10.497, 4.674, 21.619], [10.495, 7.397, 21.814], [0.006, 9.925, 21.615], [3.78, 9.462, 17.964], [1.753, 9.88, 23.57], [4.882, 7.856, 18.235], [3.498, 4.674, 21.621], [3.509, 5.008, 19.486], [10.498, 2.148, 21.813], [6.991, 5.091, 19.513], [1.508, 0.802, 19.264], [3.499, 7.395, 21.817], [8.746, 4.633, 23.575], [8.81, 6.039, 19.687], [7.003, 7.393, 21.808], [1.673, 2.572, 18.025], [9.01, 7.571, 18.289], [4.912, 6.804, 16.516], [1.753, 1.821, 23.623], [3.501, 0.675, 23.198], [5.343, 2.59, 18.113], [8.745, 7.078, 23.634], [6.751, 9.212, 17.731], [8.947, 5.314, 13.654], [7.13, 3.682, 18.066], [3.505, 9.92, 21.616], [6.999, 5.927, 23.203], [8.747, 3.263, 22.102], [5.334, 1.001, 19.664], [6.593, 4.678, 15.233], [2.128, 4.533, 17.688], [0.296, 7.978, 14.605], [6.998, 0.678, 23.202], [8.748, 8.513, 22.099], [5.373, 8.893, 19.989], [1.746, 4.63, 23.575], [8.753, 9.886, 23.567], [3.518, 1.741, 18.049], [8.651, 2.427, 18.373], [1.748, 8.511, 22.099], [0.416, 6.781, 18.42], [3.006, 6.912, 18.391], [10.328, 3.23, 14.764], [5.246, 1.826, 23.629], [5.248, 3.265, 22.101], [5.252, 8.511, 22.1], [1.742, 7.072, 23.629], [6.999, 9.923, 21.618], [10.494, 5.926, 23.205], [6.94, 10.24, 19.586], [10.302, 3.526, 18.161], [1.749, 3.263, 22.099], [3.496, 5.925, 23.206], [5.755, 2.579, 15.819], [8.747, 1.826, 23.628], [7.0, 4.671, 21.62], [10.498, 10.001, 19.458], [5.242, 3.623, 19.972], [7.433, 6.5, 17.591], [10.201, 2.378, 15.802], [6.966, 1.034, 17.794], [6.609, 7.741, 13.539], [7.366, 1.77, 15.197], [8.918, 2.109, 16.304], [5.493, 3.901, 15.351], [6.898, 10.367, 16.936], [1.118, 6.964, 15.024], [1.701, 7.176, 19.16], [6.988, 0.016, 15.642], [8.632, 8.721, 19.934], [1.823, 3.521, 19.966], [2.366, 7.121, 15.467], [4.213, 4.33, 15.108], [1.594, 8.53, 19.789], [6.629, 6.35, 15.898], [9.619, 10.108, 13.516], [5.29, 6.237, 19.546], [0.648, 5.64, 15.09]]}, "structure_after_r2SCAN": {"cell_angstrom": [10.5, 10.5, 29.0], "elements": "Si O O O O Si Si O O O Si O Si O O Si Si O Si Si O O O O O O O Si O O Si O O O O O O O Si O Si Si O O Si O Si O O O O Si O O O O Si O O O Si O O Si O O Si O O Si Si Si O Hf Hf O O O O O O O O Hf O Hf O O O O O Hf O Hf O Hf O O O O O Hf Hf O O Hf Hf O O O O O Hf Hf O O O O Hf Hf O O O O Hf Hf O O O O Hf Hf O O Hf Hf O Hf Hf O O O Hf O O B O B Ga O B B B B O O O O O O Ga O O O", "tags": "00000101101101110010101010110010110000110110010101101101111000011010010022122212111111222121212112212111221211122211112212211211122222211221221111111111111111111111", "positions_angstrom": [[2.89, 8.423, 5.941], [7.888, 6.806, 6.29], [8.286, 2.009, 7.268], [9.665, 8.575, 5.793], [4.387, 8.602, 5.366], [8.939, 0.908, 12.779], [6.776, 9.222, 8.823], [4.18, 3.109, 10.053], [0.867, 4.449, 12.672], [8.072, 8.752, 7.959], [10.431, 8.765, 13.262], [0.312, 5.849, 10.43], [1.938, 3.24, 7.008], [7.285, 0.082, 9.532], [7.054, 6.653, 12.961], [9.449, 5.122, 9.936], [1.843, 8.073, 8.482], [3.144, 2.26, 6.529], [8.55, 6.278, 12.538], [1.388, 6.0, 6.483], [6.445, 2.232, 10.659], [4.971, 0.527, 5.776], [1.234, 9.185, 12.356], [1.742, 9.541, 5.584], [9.728, 3.526, 9.937], [8.966, 5.626, 8.478], [8.403, 5.568, 11.087], [10.595, 4.699, 14.058], [0.643, 9.047, 7.941], [0.4, 2.81, 6.704], [10.478, 2.101, 10.208], [2.182, 4.626, 6.245], [3.835, 8.391, 11.706], [9.222, 1.371, 19.803], [7.006, 9.18, 5.531], [5.868, 2.868, 6.22], [1.496, 6.551, 8.015], [10.315, 5.756, 6.186], [2.264, 8.2, 11.606], [6.126, 8.336, 10.081], [8.16, 8.385, 6.365], [6.669, 0.677, 10.91], [7.583, 0.313, 12.152], [10.125, 0.452, 6.314], [8.85, 5.644, 6.854], [1.553, 2.271, 10.663], [0.329, 9.528, 6.403], [1.965, 8.227, 10.037], [4.987, 1.571, 8.28], [8.5, 2.086, 13.789], [1.943, 6.77, 12.293], [9.874, 1.693, 7.285], [9.807, 1.403, 11.497], [5.222, -0.004, 11.161], [2.157, 7.042, 5.506], [6.039, 8.73, 12.858], [5.321, 8.899, 11.425], [2.623, 4.754, 10.816], [9.489, 7.637, 12.522], [5.635, 9.435, 7.696], [4.702, 1.822, 6.687], [6.578, 3.609, 8.582], [3.113, 8.473, 7.558], [1.407, 5.459, 11.545], [2.13, 6.654, 20.431], [1.97, 3.516, 8.593], [2.608, 3.348, 10.048], [10.328, 1.296, 8.77], [8.047, 4.34, 6.39], [5.546, 2.648, 9.382], [7.188, 3.207, 7.112], [5.518, 9.542, 6.083], [3.849, 2.734, 22.104], [0.348, 1.263, 23.497], [3.708, 6.098, 16.61], [7.344, 2.733, 22.108], [5.593, 5.221, 23.873], [5.599, 7.662, 23.924], [4.951, 4.972, 18.05], [5.6, 10.47, 23.87], [9.066, 4.131, 20.348], [7.223, 8.135, 14.832], [10.304, 9.803, 18.06], [3.898, 0.694, 19.766], [1.02, 2.28, 16.839], [0.415, 5.551, 19.879], [10.845, 5.261, 21.916], [10.843, 7.985, 22.111], [0.353, 10.512, 21.912], [4.122, 10.053, 18.272], [2.101, 10.467, 23.867], [5.208, 8.433, 18.534], [3.846, 5.262, 21.918], [3.859, 5.567, 19.77], [10.846, 2.736, 22.11], [7.316, 5.643, 19.81], [1.878, 1.367, 19.6], [3.846, 7.982, 22.114], [9.094, 5.221, 23.872], [9.118, 6.621, 19.981], [7.35, 7.98, 22.105], [2.01, 3.123, 18.345], [9.347, 8.138, 18.574], [5.262, 7.423, 16.79], [2.1, 2.409, 23.92], [3.849, 1.263, 23.495], [5.709, 3.147, 18.373], [9.092, 7.665, 23.931], [7.108, 9.746, 18.065], [9.133, 5.238, 13.65], [7.499, 4.217, 18.391], [3.852, 10.507, 21.913], [7.347, 6.515, 23.5], [9.095, 3.851, 22.399], [5.72, 1.6, 19.957], [7.006, 5.206, 15.625], [2.562, 5.038, 17.969], [0.456, 8.132, 14.662], [7.345, 1.265, 23.499], [9.096, 9.101, 22.396], [5.695, 9.5, 20.289], [2.094, 5.217, 23.872], [9.1, 10.474, 23.864], [3.874, 2.333, 18.368], [9.034, 3.0, 18.616], [2.096, 9.098, 22.396], [0.749, 7.334, 18.728], [3.345, 7.48, 18.677], [10.729, 3.312, 14.854], [5.594, 2.414, 23.926], [5.595, 3.853, 22.398], [5.599, 9.099, 22.397], [2.09, 7.66, 23.926], [7.347, 10.511, 21.915], [10.842, 6.513, 23.502], [7.309, 10.819, 19.886], [10.655, 4.139, 18.429], [2.097, 3.851, 22.396], [3.843, 6.513, 23.503], [6.155, 3.081, 16.081], [9.094, 2.414, 23.926], [7.347, 5.258, 21.917], [10.861, 10.569, 19.744], [5.587, 4.206, 20.272], [7.818, 7.081, 17.802], [10.517, 2.729, 16.044], [7.322, 1.564, 18.07], [6.771, 7.853, 13.582], [7.701, 2.177, 15.388], [9.204, 2.634, 16.527], [5.917, 4.423, 15.651], [7.241, 10.887, 17.246], [1.254, 7.092, 15.074], [2.037, 7.731, 19.46], [7.314, 0.464, 15.948], [8.998, 9.305, 20.237], [2.149, 4.087, 20.262], [2.459, 7.277, 15.649], [4.638, 4.862, 15.4], [1.923, 9.077, 20.094], [6.975, 6.932, 16.135], [9.669, 10.162, 13.532], [5.645, 6.827, 19.841], [0.81, 5.782, 15.02]]}, "run_times": ["melt and quench of 2 cells with the learned potential PET-MAD, 64 runs (164 atoms): 2,203 to 5,410 s each on 4 vCPUs (AMD EPYC, Intel Xeon).", "r²SCAN relaxation, 128 runs (164 atoms): 99 to 746 s each on 16 vCPUs (AMD EPYC, Intel Xeon).", "HSE06 single point, 4 runs (164 atoms): 382 to 985 s each on 16 vCPUs (AMD EPYC, Intel Xeon)."]}